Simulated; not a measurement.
{"material": "amorphous SrO on GaP", "family": "amorphous insulators on silicon, germanium and other cubic channels", "design": {"channel": "GaP", "host": "Sr", "guest": null, "share": 0.1, "nitrogen": 0}, "what": "band alignment of amorphous SrO and GaP(001), as the mean of 10 stacks", "method": "A stack is periodic, with two abrupt interfaces on GaP(001), and has no native oxide, interlayer or hydrogen. No fixed charge is added. Both of the channel's faces end in Ga. The insulator has just enough extra anions to take the electrons of the faces' cut bonds. The insulator was melted and quenched between the faces by the learned potential PET-MAD, with every mass set to 25 u, under restraints that keep the channel whole, its back bonds free of anions, the anions apart and the film unpolarised. Then r²SCAN relaxed it for up to about eight steps at one k-point, with the channel's inner planes held, and lined up the two sides by the potentials at their atoms. The insulator's edges are medians over 5 cells of the glass alone, which PET-MAD quenched and r²SCAN relaxed. They are from PBE0 with 1/ε∞ of exact exchange, in one snapshot of PET-MAD's zero-point and 300 K vibrations. The channel's edges are HSE06's at r²SCAN's lattice, with the valence edge raised as spin–orbit coupling raises r²SCAN's. The code is our DFT code, but for the channel's lattice and spin–orbit shift and the glass's ε∞, which are VASP's. VASP is version 6.6.1, in our patched build r9 for the channel, and our patched build r10 for the permittivity. Stacks and cells of the glass are tested by their structures, with limits of our own, and those that fail are left out of the means. A stack fails if no chain of bonds leads through its insulator, if it holds a molecule of N₂, or if it partly crystallised. A cell of the glass fails for either of the last two reasons, and also counts as partly crystallised if neighbouring cations' bond-order vectors q₆ overlap by over 0.5 on average. One with a bond between two anions is also run in r²SCAN on 2×2×2 k-points, and fails unless it has a gap of at least 0.5 eV there. Any that fail several tests are counted under only one. The method's own check against measurements was made without these tests. PET-MAD gives forces in two ways, as the gradient of its energy and by a quicker direct prediction, which needn't agree with it. The glass alone was quenched with the gradient. The stacks, and the glasses in the method's own check against measurements, were quenched with the direct forces. On average, the middles of the stacks' films are 93% as dense as the glass. The optical permittivity is from r²SCAN in VASP.", "check_against_measurements": {"summary": "This method failed its check, against internal photoemission from one group on 12 channels and photoemission from seven groups on silicon. Between channels, a change in the insulator's conduction edge over the channel's valence edge was 0.68 eV off (root mean square), where 0.5 was allowed and predicting no change gives 0.70. A change of insulator was 0.69 eV off for electrons, against 0.64, and 0.87 for holes, against 0.92. Without silica, both were about twice as far off as predicting no change. Against internal photoemission, the conduction edges of insulators other than silica lay 0.5 eV too low on silicon, on average, and 0.5 eV too high on germanium. Barriers for holes were 0.7 eV too high on average, and Al₂O₃'s and HfO₂'s on silicon 0.9 to 2.3 eV too high. Nine of the alloy channels weren't compared, SiGe among them. The channel's gap, which the barrier for electrons subtracts, is unchecked, as are the density, the permittivity and the bonds.", "properties": {}}, "caveats": ["The potential feels no long-range field, and it sets where the ions near the interface end up, and so the interface's dipole. Melting eight pairs again in r²SCAN moved their mean barriers by up to 0.7 eV, and the standard errors leave that out.", "A stack has a gap if r²SCAN gives it over 0.3 eV at its one k-point. The others are averaged in, and the mean is unsound if they are the majority.", "By our own rule, a cell is partly crystallised if its cations' strongest Bragg peak is over half a perfect crystal's. Glassy ones have 0.15 to 0.4 of it, and some lie between.", "The hybrid's gaps of these glasses can miss those of real films by about 2 eV either way. Silica's is 9.9 eV against a measured 8.9 (Afanas'ev and Stesmans, 2000)."], "percent_of_stacks_with_a_gap": 100.0, "channel_gap_ev": 2.237, "values": {"electron_barrier_ev": 0.543, "hole_barrier_ev": 1.399, "insulator_gap_ev": 4.18, "density_g_cm3": 4.264, "optical_permittivity": 3.365}, "standard_errors_of_sampling": {"electron_barrier_ev": 0.126, "hole_barrier_ev": 0.081, "insulator_gap_ev": 0.145, "density_g_cm3": 0.027, "optical_permittivity": 0.013}, "standard_deviation_between_stacks_ev": 0.199, "with_the_glass_edges_from": {"r2scan": {"electron_barrier_ev": -0.055, "hole_barrier_ev": 0.13}, "hse06": {"electron_barrier_ev": 0.153, "hole_barrier_ev": 0.837}, "dielectric_dependent_pbe0_at_rest": {"electron_barrier_ev": 0.587, "hole_barrier_ev": 1.513}}, "tests_of_the_structures": {"stacks": {"calculated": 10, "passed": 10}, "cells_of_the_glass": {"calculated": 6, "passed": 5, "partly_crystallised": 1}}, "definitions": "The barrier for holes is the channel's valence edge less the insulator's, and that for electrons is the insulator's conduction edge less the channel's. By our own rule, the glass's valence edge passes over one filled level for every 20 anions, which in oxides usually puts it 0.2 to 0.7 eV under the highest, and with nitrogen can put it further. Its conduction edge passes over up to as many empty levels that are spread over fewer than ten atoms.", "run_times": ["r²SCAN and HSE06 on the channel's crystal in our DFT code (8 atoms): 15 s on 16 vCPUs (AMD EPYC).", "melt and quench of the insulator on the channel with PET-MAD, 10 runs (216 atoms): 408 to 1,104 s each on 16 vCPUs (AMD EPYC, Intel Xeon).", "r²SCAN relaxation of the stack in our DFT code, 10 runs (216 atoms): 193 to 566 s each on 16 vCPUs (AMD EPYC, Intel Xeon).", "melt, quench and vibrations of the glass with PET-MAD, on its energy's gradient, 6 runs (100 atoms): 2,763 to 3,463 s each on 4 vCPUs (AMD EPYC).", "r²SCAN relaxation of the glass in our DFT code, 6 runs (100 atoms): 162 to 831 s each on 16 vCPUs (AMD EPYC, Intel Xeon).", "levels of the glass in our DFT code, once with HSE06 and twice with dielectric-dependent PBE0, 6 runs (100 atoms): 266 to 469 s each on 16 vCPUs (AMD EPYC, Intel Xeon)."]}